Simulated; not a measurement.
{"formula": "Cu3Zn2", "space_group": "R-3m", "property": "optical response and colour of a metal", "method": {"name": "r²SCAN", "program": "dft", "known_error": "In our tests on 21 metals, its reflectance near 633 nm missed the measured one by 4 percentage points in the median, but by 19 to 28 in copper, TiN and AuAl₂, and in an earlier test by 38 in VN."}, "notes": ["The spectrum is that of independent particles, without local fields or spin–orbit coupling. The free electrons' damping isn't calculated, but taken as 0.1 eV. The transitions between bands are smeared by 0.1 eV, and their lifetimes, which would smooth peaks and dips, are left out.", "A reflectance is a flat surface's at normal incidence, and the colour is that of its mirror reflection in daylight. They and ε are means over polarisations. The film is free-standing and has that mean ε, and the sunlight is AM1.5G. The sphere is far smaller than the wavelength, and a value for a range is a mean over photon energy.", "r²SCAN puts the filled d bands of Cu too high, so any transitions from them begin too low, in a true metal by some tenths of an eV.", "The lowest plasmon is taken as the first energy at which ε₁ rises through zero with an ε₂ under 2, or under 5 if that zero is sharp. The strongest peak of energy loss can lie far higher. Over 8 eV ε₁ often grazes zero, so the plasmon can be many eV wide, and another zero could have counted. Its energy hasn't been tested against measurement."], "caution": "The crystal's structure or ground state is in some doubt; see the notes after the results.", "values": {"unscreened_plasma_energy_of_free_electrons_eV": 8.83, "least_unscreened_plasma_energy_over_polarisations_eV": 8.72, "polarisation_of_plasmon_and_onset": "none, as they are those of the mean ε", "lowest_plasmon_eV": 11.5, "interband_onset_eV": null, "reflectance_percent": {"450 nm": 59, "550 nm": 62, "633 nm": 81, "650 nm": 83}, "permittivity_at_633_nm": {"ε1": -15, "ε2": 6.8}, "interband_ε2": {"0.5 eV": 52, "0.75 eV": 19, "1 eV": 11, "1.25 eV": 11, "1.5 eV": 8.3, "2 eV": 5.8, "3 eV": 9.6, "5 eV": 5.5}, "plasmonic_quality_−ε1/ε2_at_633_nm": 2.1, "colour_CIELAB": {"L*": 85, "a*": 7, "b*": 5, "C*": 9}, "sunlight_absorbed_by_an_opaque_piece_percent": 20, "daylight_through_a_10_nm_film_percent": 36, "width_of_hyperbolic_range_eV": 0.0, "absorption_of_a_small_sphere_in_water_um2_per_um3": {"400 to 700 nm": 20, "700 to 1350 nm": 1.6}, "mean_interband_ε2_from_800_to_2500_nm": 17}, "structure": {"cell": {"a": 2.614, "c": 31.168}, "sites": [["Cu", "3a", 0, 0, 0], ["Cu", "6c", 0, 0, 0.1991], ["Zn", "6c", 0, 0, 0.4004]], "relaxed_in": "r²SCAN", "starting_structure": "a calculated one from the Alexandria database"}, "ground_state": {"method": "r²SCAN", "program": "dft", "energy_above_hull_meV_per_atom": 49, "magnetic_order": "none"}, "notes_on_the_results": {"notes": ["The free electrons' plasma energy is 8.83 eV (8.7 across c and 9.0 along c). With the transitions between bands, the lowest plasmon lies at 11.50 eV, where the mean ε₁ rises through zero and ε₂, with the free electrons' part, is 1.6.", "Up to 8 eV, the mean ε₂ of the transitions between bands has a local peak of 11 at 2.4 eV. It is already over 1 at 0.3 eV, the lowest energy that is looked at, so no onset is given. A clear window, in which it stays under 1 just above the plasmon, is looked for only where the plasmon lies under 5 eV.", "At 633 nm, depending on the polarisation, it reflects 80% across c and 84% along c, a contrast of 4 points.", "The absorption of a small sphere of it in water has no strong, clear peak between 0.5 and 5 eV, but rises to 97 μm² per μm³ by 5 eV. The sphere's plasmon needs ε₁ near −3.5 and a small ε₂.", "The remaining notes are on the crystal's structure and ground state.", "Another structure of this formula, one from Alexandria in space group Fdd2, lies 32 meV per atom below the crystal."]}, "run_times": {"this_property": ["r²SCAN single point with independent-particle optics (5 atoms, 1,323 k-points, 63 bands, k·p interpolation between the k-points): 85 s on 4 vCPUs (Intel Xeon)."]}}